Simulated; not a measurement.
{"material": "Pm-3m HoHg(110) on Pm-3n W(110)", "family": "joints between two conductors", "design": {"substrate": "W Pm-3n", "film": "HoHg", "fit": 1}, "method": "One abrupt interface between two stoichiometric slabs in vacuum, at 0 K, with the film strained to the substrate. Indices are on the axes of each space group's standard setting. Each crystal was relaxed beforehand in r²SCAN+rVV10 in VASP. The learned potential PET-MAD ranked its faces and endings, and with D3 chose the arrangement, and but for magnetic metals and some other magnets set the film's thinning and inner displacements and each slab's far face, which DFT holds as they are. r²SCAN+rVV10 in our DFT code (PAW, 480 eV, dipole correction) relaxed up to 6 Å on each side of the interface, and the same atoms of each slab alone, for up to three pairs of endings. The values are those of the pair with the highest work of separation less the cost of its two cuts, which is the potential's less what the bare slabs gain in DFT.", "check_against_measurements": {"summary": "The works were compared with published values for 30 pairs. The 6 pairs of solid elements, whose values rest on estimated surface energies, were 0.27 J/m² off (root mean square), but the 24 of a metal on a carbide, nitride or boride, mostly measured as liquid drops and then raised by 28% (the median by which the solid metals' calculated surface energies exceed their liquids' measured surface tensions), were 1.3 J/m² too high on average, and their differences hardly beat predicting none (1.15 against 1.26 J/m²). The work functions of 41 faces, nearly all of elements, were 0.31 eV off, and 0.11 eV too low on average. Works between other compounds, and the distance, are unchecked. About a fifth of the library was added after this comparison: most of its magnets, ordered alloys and semimetals, every crystal of over 24 atoms, and those with Pr, Nd or a noble gas.", "properties": {"work of separation": {"bar": "missed, with an error in a change of 1.18 J/m², against a bar of 0.45 and 1.44 for predicting no change", "least_change_taken_as_resolved": "1.45 J/m²"}, "contact potential": {"bar": "missed, with an error in a change of 0.41 eV, against a bar of 0.30 and 0.82 for predicting no change", "least_change_taken_as_resolved": "0.45 eV"}}}, "known_limit": "Where our DFT code holds a lanthanide's 4f shell in the core, it uses pslibrary's PAW files with an added f projector. That projector was set by agreement with VASP, so a repeat in VASP isn't wholly independent.", "warnings": ["The 4f electrons of Ho are held in the core, as for a trivalent atom, by pslibrary's PAW files with an added f projector that was set by agreement with VASP.", "Nothing tests how far the two crystals would react in time, or whether this interface could be grown. Other faces, endings or oxygen contents can give very different values."], "substrate": {"formula": "W", "space_group": "Pm-3n", "lattice_lengths_A": [5.037, 5.037, 5.037], "face": "(110)", "cells_in_the_ending": 1, "outer_planes_before_relaxing": "W₂, W₂ at 0.9 Å, W₂ at 1.8 Å, W₂ at 2.7 Å", "bare_work_function_eV": 4.72}, "film": {"formula": "HoHg", "space_group": "Pm-3m", "lattice_lengths_A": [3.66, 3.66, 3.66], "face": "(110)", "cells_in_the_ending": 1, "outer_planes_before_relaxing": "HoHg, HoHg at 2.6 Å", "on_the_relaxed_bare_face": "each element's outermost atom lies at a depth of 0.0 Å for Ho and 0.1 Å for Hg", "note": "The lattice lengths are the unstrained crystal's, and the bare levels the strained film's.", "bare_work_function_eV": 3.75}, "fit": "2 cells of HoHg(110) on 1 of W(110), with [1-10] along [001], in 35.9 Å² and 52 atoms; the film is strained by −2.7% and −2.7% in the plane and +2.4% along its normal", "values": {"work_of_separation_J_per_m2": 3.47, "shortest_distance_across_A": 2.77, "contact_potential_eV": -0.97}, "standard_errors": {"work_of_separation_J_per_m2": 0.05, "contact_potential_eV": 0.29}, "definitions": {"work_of_separation_J_per_m2": "The energy to part the interface into two relaxed slabs, with the film still strained.", "shortest_distance_across_A": "The shortest distance between an atom of the substrate and one of the film.", "contact_potential_eV": "The film's work function less the substrate's, on the bare faces that join.", "standard_errors": "Rough allowances for tied endings, a field in a slab, charge in r²SCAN's bands or a semimetal's gap on the k-mesh. They aren't statistical, and leave out the method's own error."}, "search": ["the learned potential PET-MAD, with D3's dispersion, relaxed 32 placings of 2 pairs of endings, and has a work of separation of 3.62 J/m² for this one", "W ends, before relaxing and in one cell of its face, in W₂, W₂ at 0.9 Å, W₂ at 1.8 Å, W₂ at 2.7 Å", "HoHg ends, before relaxing and in one cell of its face, in HoHg, HoHg at 2.6 Å", "the potential has no spin, and was given Y in place of Ho"], "other_endings": ["in the same DFT with W ending in W, W₂ at 0.9 Å, W₂ at 1.8 Å, W₂ at 2.7 Å (the cut goes through a plane of W₂, and leaves it partly filled, with W), which ranks 0.10 J/m² behind: contact potential −0.38 eV and work of separation 3.56 J/m², with a bare work function of 4.14 eV for W and Hg–W nearest across (its joined cell's furthest atom, of Ho, moved 1.16 Å)", "another pair of endings ties with the first, in this ranking or in the potential's alone, so its values could have come first"], "bonding": "shortest distance across 2.77 Å (Hg–W, the film's atom first); contacts within 1.17 times their covalent radii and 0.7 Å of both atoms' shortest: Hg–W 19.5 per nm² at 2.77–3.33 Å, Ho–W 19.5 per nm² at 2.86–3.56 Å", "structure": {"cell_A": [[5.037, 0.0, 0.0], [0.0, 7.123, 0.0], [0.0, 0.0, 40.32]], "symbols": "W W W W W W W W W W W W W W W W W W W W W W W W W W W W W W W W Ho Hg Ho Hg Ho Hg Ho Hg Ho Hg Ho Hg Ho Hg Ho Hg Ho Hg Ho Hg", "substrate_atoms": 32, "positions_from_the_learned_potential_A": [[1.27, 1.78, 7.18], [3.79, 1.78, 7.18], [2.52, 4.52, 7.86], [0.0, 6.16, 7.87], [0.0, 3.6, 8.65], [2.52, 7.08, 8.65], [2.52, 2.71, 9.64], [0.0, 0.85, 9.64], [1.26, 5.34, 10.51], [3.78, 5.34, 10.51], [2.52, 0.88, 11.39], [5.04, 2.68, 11.39], [0.0, 0.0, 12.28], [2.52, 3.56, 12.28], [2.52, 6.23, 13.17], [0.0, 4.45, 13.17], [1.26, 1.78, 14.06], [3.78, 1.78, 14.06], [2.52, 4.45, 14.96], [0.0, 6.23, 14.96], [0.0, 3.56, 15.84], [2.52, 0.01, 15.84], [2.52, 2.69, 16.78], [5.04, 0.87, 16.76], [1.26, 5.34, 17.58], [3.78, 5.35, 17.57], [2.52, 0.85, 18.51], [0.0, 2.71, 18.49], [5.04, 0.2, 19.54], [2.51, 3.36, 19.56], [2.5, 5.98, 20.07], [5.02, 4.76, 20.03], [2.63, 4.66, 33.14], [0.11, 6.45, 32.97], [0.11, 4.65, 30.29], [2.63, 6.44, 30.5], [2.63, 4.65, 27.66], [0.11, 6.43, 27.66], [0.09, 4.7, 24.99], [2.61, 6.52, 25.06], [2.62, 4.42, 22.49], [0.15, 6.36, 22.37], [2.63, 1.1, 33.14], [0.11, 2.88, 32.97], [0.11, 1.09, 30.29], [2.63, 2.88, 30.5], [2.63, 1.09, 27.66], [0.11, 2.87, 27.66], [0.1, 1.17, 24.78], [2.61, 2.82, 25.11], [2.65, 1.01, 22.04], [0.13, 2.54, 21.71]], "relaxed_positions_A": [[1.27, 1.78, 7.18], [3.79, 1.78, 7.18], [2.52, 4.52, 7.86], [0.0, 6.16, 7.87], [0.0, 3.6, 8.65], [2.52, 7.08, 8.65], [2.52, 2.71, 9.64], [0.0, 0.85, 9.64], [1.26, 5.34, 10.51], [3.78, 5.34, 10.51], [2.52, 0.88, 11.39], [5.04, 2.68, 11.39], [0.0, 0.0, 12.28], [2.52, 3.56, 12.28], [2.52, 6.23, 13.17], [0.0, 4.45, 13.17], [1.26, 1.78, 14.06], [3.78, 1.78, 14.06], [2.52, 4.45, 14.96], [0.0, 6.23, 14.96], [-0.0, 3.56, 15.85], [2.52, 0.0, 15.85], [2.52, 2.69, 16.8], [5.04, 0.87, 16.78], [1.25, 5.34, 17.6], [3.78, 5.34, 17.59], [2.52, 0.87, 18.54], [0.0, 2.69, 18.53], [5.03, 0.16, 19.54], [2.52, 3.41, 19.58], [2.51, 6.02, 20.08], [5.03, 4.76, 20.08], [2.64, 4.64, 33.06], [0.12, 6.42, 32.88], [0.13, 4.62, 30.2], [2.65, 6.42, 30.42], [2.65, 4.63, 27.58], [0.13, 6.41, 27.58], [0.12, 4.71, 24.94], [2.64, 6.53, 24.95], [2.64, 4.51, 22.5], [0.18, 6.46, 22.35], [2.64, 1.08, 33.06], [0.12, 2.86, 32.88], [0.13, 1.06, 30.2], [2.65, 2.85, 30.42], [2.65, 1.07, 27.58], [0.13, 2.85, 27.58], [0.12, 1.19, 24.77], [2.64, 2.84, 25.05], [2.67, 1.11, 22.02], [0.15, 2.57, 21.76]], "largest_force_eV_per_A": 0.047}, "run_times": ["structure search with the learned potential PET-MAD and D3 (52 atoms): 167 s on 16 vCPUs (AMD EPYC).", "r²SCAN+rVV10 relaxation of a slab in our DFT code, 5 runs (20 to 52 atoms): 26 to 125 s each on 16 vCPUs (AMD EPYC).", "r²SCAN+rVV10 single point of a slab in our DFT code, 5 runs (20 to 52 atoms): 26 to 163 s each on 16 vCPUs (AMD EPYC)."]}